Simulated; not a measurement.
{"property": "capture of carriers at a defect's level", "host": "silicon", "formula": "Si", "space_group": "Fd-3m", "defect": "an interstitial H", "symbol": "H_i", "level": "(+1/0)", "series": ["Capture at the levels of H_i in silicon", "Capture at the (+1/0) level of H_i in silicon, alone and with a neighbouring defect", "Capture at the (+1/0) level of interstitials in silicon", "Capture at the (+1/0) level of interstitial H, in several hosts"], "method": "Every value is calculated by DFT, and not measured, in our plane-wave PAW DFT code. Each is under its method's name: the screened hybrid HSE06; DD-r²SCAN, which is r²SCAN with a share of 1/ε∞ = 0.089 of unscreened exact exchange; the middle-range hybrid HISS; or plain r²SCAN, whose gap is too narrow. The cell has 216 sites, on r²SCAN's lattice, with a shifted 2×2×2 k-mesh and smooth cutoffs centred on 480 eV (HSE06 and HISS) and 510 eV (DD-r²SCAN and r²SCAN). Each charge's start came from a search of many sites, shapes and spins in r²SCAN and HSE06, on an earlier build. HSE06 relaxed those starts. To find two states that a downhill path joins, one charge's structure is then given the other charge and relaxed. Each method relaxed both states at those spins, and followed each along the line through the minima, with closed shells kept unpolarised. Lower electronic states were searched for at both minima's structures, and not at the other points. The points take a looser SCF tolerance than the default, which moved a test's energy by under 0.2 meV. Where the carrier leaves its orbital on the defect, the difference of the two curves is extended as a straight line. Levels have Kumagai and Oba's correction (Phys. Rev. B 89, 195205), and count from that method's own band edges. Cross-sections follow Alkauskas, Yan and Van de Walle (Phys. Rev. B 90, 075202), on each method's anharmonic curves. All take HSE06's electron–phonon coupling with the bands within 26 meV of the edge, uncorrected for the cell's charge, and a point charge's Sommerfeld factor at HSE06's harmonic mean mass. That analysis is by our own code. There is no spin–orbit coupling, dispersion term, vibrational entropy or narrowing of the gap by vibrations.", "lab_check": {"result": "This kind missed most of the marks that were set before it was compared with measurements. Only its levels passed. The figures are HSE06's, mostly for Si, Ge and GaN, and no gate oxide or silicon nitride was checked.", "levels": "Passed in HSE06 and DD-r²SCAN, and missed in the other two. 55 of 57 were found, and missed by 0.13 eV on average (10% of the gap), and by up to 0.67. DD-r²SCAN's missed by 0.13, HISS's by 0.18 and r²SCAN's by 0.28. Differences within a host missed by 0.14 eV, which is 90% of their mean size, though those over 0.2 eV had the right sign in 93% of pairs. The only three in oxides (Ga₂O₃ and ZnO) were all about 0.4 eV too shallow (34 to 71% of their depth). HSE06's gaps of GaN and AlN are 8% too narrow, and the other hybrids' 5 to 16% too wide. Oxides' gaps may be further off.", "relaxation_energies": "Missed. 20 were too large by 0.17 eV on average (53% of the measured mean), as an offset and not a factor, and the other hybrids' were larger still. In GaN about 0.07 eV of that comes from how the measured ones are defined. Changes within a host were good to 28%, and those over 0.1 eV had the right sign in 96% of pairs. Ten phonon energies were 37% too low, largely as they leave out the ions beyond the cell.", "light": "Missed. All 16 energies were too low, by 0.45 eV on average (17%; DD-r²SCAN's missed by 12% and HISS's by 11%) and by up to 1.3 in ZnO, though changes over 0.2 eV within a host all had the right sign. Ten widths in GaN were within 11% on average, but their order was unreliable.", "cross_sections": "Missed badly. 30 of 44 got a value. The 16 that release under three times their relaxation energy were off by a median factor of 10, and by up to 10⁵. The other 14 were off by a median factor of about 6,000, and by up to 10¹⁰ or more, nearly all too low, as were all 7 at attractive centres.", "barriers": "Missed. The cross-sections' own had a value for only 11, which missed by 0.02 eV on average, or as much as their size. Of the 16 classical barriers on the curves, 8 were under 0.1 eV, and the rest were 0.12 to 2.3 eV. So a high barrier or a small cross-section here doesn't show that the real capture is slow."}, "known_error": "A random sample, of 69 levels of 25 defects, was repeated in HSE06 in a cell about twice as large, at one k-point. In gaps over 2 eV the levels moved by 0.3% of the gap on average, the relaxation energies by 1.5% of their mean and the barriers by 5% of theirs. In narrower gaps those were 1.3%, 7% and 27%, the last mostly in a few cases. Cross-sections typically moved under twofold, but at worst by over 10⁵ (in Ge). By the later, fuller set of those repeats, about one in nine distances between the minima, and one in seven Huang–Rhys factors, moved by 10% or more. Searching 26 crossings in all coordinates changed their barriers by about 20% of their mean, and lowered 5 by over 0.1 eV. In a small cell, VASP's HSE06 repeated 172 sums of the two relaxation energies to 0.3% of their mean in the wider gaps, and to 0.5% in the narrower. In one more it ended in another electronic state, and was 55% higher. A barrier that rests on an extended curve is rough. Searching 61 defects again, with three times the random moves, found a lower state at 7 of their 183 stable charges (4%).", "definitions": "Q is the mass-weighted distance along the straight line from the higher charge's minimum (x = 0) to the lower's (x = 1). A charge's relaxation energy is its energy at the other's structure above its own minimum. Its phonon energy is from the cell's curvature along Q about that minimum, and its Huang–Rhys factor counts the phonons in its relaxation. A barrier on the curves is the least classical energy at which the two states meet, with the carrier at its band's edge. Tunnelling or a crossing off the line can make a real activation energy far lower, and a repulsive centre's field adds to it. Marcus's is (released − λ)²/4λ, for the mean relaxation energy λ, where the two are within twofold. A capture is inverted if it releases more than the final charge's relaxation energy. Light's energies are vertical ones, between the level and that band's edge. They're given where they lie in the gap and both charges keep the carrier on the defect, and don't show that it glows. A width is at half height, for a Gaussian. It takes one vibration along the line for all those in the cell, and so is narrower than they would give wherever soft and stiff ones both take part. A cross-section is for direct capture by many phonons alone, into one final structure, and is the coefficient over √(3kT/m), with the density-of-states mass. It leaves out capture through excited or hydrogen-like states, other vibrations, Auger capture and light, so a real one can be far larger. The carrier is taken to be in its band, though many oxides trap holes by themselves. A host's atom between the sites, with an empty site beside it, has sometimes just swung aside by about 1 Å, with its bonds whole. A small v is a vacancy.", "band_gap_eV": {"HSE06": 1.14, "DD-r²SCAN": 1.15, "HISS": 1.42, "r²SCAN": 0.77}, "level_above_valence_band_eV": {"HSE06": 0.95, "DD-r²SCAN": 0.87, "HISS": 1.21, "r²SCAN": 0.62}, "distance_between_the_minima_u½Å": {"HSE06": 0.55, "DD-r²SCAN": 0.57, "HISS": 0.61, "r²SCAN": 0.49}, "longest_move_of_an_atom_Å": {"HSE06": 0.04, "DD-r²SCAN": 0.04, "HISS": 0.05, "r²SCAN": 0.04}, "states": [{"charge": 1, "net_spin_μB": 0, "structure_in_HSE06": "One H lies between the sites, with 2 Si at 1.58 Å. Of the host's other atoms, these have drawn apart: Si–Si from 2.36 to 3.17 Å.", "relaxation_energy_eV": {"HSE06": 0.04, "DD-r²SCAN": 0.05, "HISS": 0.06, "r²SCAN": 0.04}, "phonon_energy_meV": {"HSE06": 36, "DD-r²SCAN": 35, "HISS": 36, "r²SCAN": 36}, "Huang_Rhys_factor": {"HSE06": 1.3, "DD-r²SCAN": 1.3, "HISS": 1.6, "r²SCAN": 1.0}}, {"charge": 0, "net_spin_μB": 1, "structure_in_HSE06": "One H lies between the sites, with 2 Si at 1.62 to 1.63 Å. Of the host's other atoms, these have drawn apart: Si–Si from 2.36 to 3.25 Å.", "relaxation_energy_eV": {"HSE06": 0.04, "DD-r²SCAN": 0.05, "HISS": 0.05, "r²SCAN": 0.03}, "phonon_energy_meV": {"HSE06": 34, "DD-r²SCAN": 34, "HISS": 35, "r²SCAN": 34}, "Huang_Rhys_factor": {"HSE06": 1.2, "DD-r²SCAN": 1.3, "HISS": 1.5, "r²SCAN": 0.97}}], "electron_capture": {"reaction": "H_i(+1) + e⁻ → H_i(0)", "centre": "attractive", "energy_released_eV": {"HSE06": 0.19, "DD-r²SCAN": 0.27, "HISS": 0.21, "r²SCAN": 0.16}, "barrier_rests_on_an_extended_curve_in": "HSE06, DD-r²SCAN, HISS and r²SCAN", "barrier_on_the_curves_eV": {"HSE06": 0.15, "DD-r²SCAN": 0.47, "HISS": 0.13, "r²SCAN": 0.2}, "Marcus's_barrier_eV": {"HSE06": 0.13, "DD-r²SCAN": 0.28, "HISS": 0.11, "r²SCAN": 0.11}, "emitted_light_eV": {"HSE06": 0.15, "DD-r²SCAN": 0.23, "HISS": 0.16, "r²SCAN": 0.12}, "its_width_at_0_K_eV": {"HSE06": 0.09, "DD-r²SCAN": 0.09, "HISS": 0.1, "r²SCAN": 0.08}, "absorbed_light_that_frees_the_carrier_eV": {"HSE06": 0.24, "DD-r²SCAN": 0.32, "HISS": 0.27, "r²SCAN": 0.19}, "doubts_on_the_cross_section": "In HSE06 the capture releases over three times its relaxation energy, where one vibration gives far too little, and other routes usually take over.", "direct_multiphonon_cross_section_at_300_K_cm²": {"HSE06": 1.1e-14, "DD-r²SCAN": 7.4e-16, "HISS": 1.2e-14, "r²SCAN": 1.5e-14}, "its_range_among_the_hybrids_in_decades": 1.2, "in_HSE06": {"coupling_eV_per_u½Å": 0.065, "coupling_taken_at": "H_i(+1)", "Sommerfeld_factor_at_300_K": 7.4, "coefficient_at_300_K_cm³_per_s": 2.2e-07, "cross_section_cm²": {"150 K": 1.2e-14, "450 K": 1.2e-14}, "its_activation_energy_near_300_K_eV": 0.0}}, "hole_capture": {"reaction": "H_i(0) + h⁺ → H_i(+1)", "centre": "neutral", "energy_released_eV": {"HSE06": 0.95, "DD-r²SCAN": 0.87, "HISS": 1.21, "r²SCAN": 0.62}, "barrier_on_the_curves_eV": {"HSE06": "over 2.5", "DD-r²SCAN": "over 2.5", "HISS": "over 2.5", "r²SCAN": 2.37}, "Marcus's_barrier_eV": {"HSE06": "over 2.5", "DD-r²SCAN": "over 2.5", "HISS": "over 2.5", "r²SCAN": 2.48}, "emitted_light_eV": {"HSE06": 0.9, "DD-r²SCAN": 0.83, "HISS": 1.16, "r²SCAN": 0.58}, "its_width_at_0_K_eV": {"HSE06": 0.09, "DD-r²SCAN": 0.1, "HISS": 0.11, "r²SCAN": 0.08}, "absorbed_light_that_frees_the_carrier_eV": {"HSE06": 0.99, "DD-r²SCAN": 0.92, "HISS": 1.27, "r²SCAN": 0.65}, "doubts_on_the_cross_section": "In HSE06 the capture releases over three times its relaxation energy, where one vibration gives far too little, and other routes usually take over. The coupling along the line is very weak, as it is where symmetry forbids it, so other vibrations, or a band just past the edge, may carry the capture.", "direct_multiphonon_cross_section_at_300_K_cm²": {"HSE06": "under 1e-24", "DD-r²SCAN": "under 1e-24", "HISS": "under 1e-24", "r²SCAN": "under 1e-24"}, "in_HSE06": {"coupling_eV_per_u½Å": 0.0002, "coupling_taken_at": "H_i(+1)", "Sommerfeld_factor_at_300_K": 1.0}}, "agreement_between_methods": {"the_level_lies": {"in the gap's upper half": "HSE06, DD-r²SCAN, HISS and r²SCAN"}, "the_lower_barrier_on_the_curves_is": {"the electron's": "HSE06, DD-r²SCAN, HISS and r²SCAN"}, "the_electron's_capture_is": {"inverted": "HSE06, DD-r²SCAN, HISS and r²SCAN"}, "the_hole's_capture_is": {"inverted": "HSE06, DD-r²SCAN, HISS and r²SCAN"}, "range_of_λ_among_the_hybrids_as_percent_of_its_mean": 24}, "atoms_in_HSE06": {"orbital_that_takes_the_carrier": "By Löwdin's projections at x = 0.5 and one k-point, which can make like atoms differ, it has 23% on Si2 (mostly p) and 23% on Si1 (mostly p), and 13% on the half of the atoms that is furthest from the defect.", "bonds_and_near_distances_that_change_most_Å_from_+1_to_0": ["Si2–H1 1.584 → 1.627", "Si1–H1 1.584 → 1.623", "Si4–Si2 2.336 → 2.319", "Si5–Si2 2.336 → 2.319", "Si2–Si8 2.336 → 2.319", "Si1–Si6 2.336 → 2.320"], "columns": "atom | place at x = 0, in Å from the defect's middle | move to x = 1, in Å | moments at x = 0 and 1, in μB", "nearest_atoms": ["H1 | 0.00 0.00 0.00 | 0.00 0.00 0.00 | 0.00 0.02", "Si1 | -0.92 -0.91 -0.92 | -0.02 -0.02 -0.02 | 0.00 0.17", "Si2 | 0.91 0.92 0.92 | 0.03 0.03 0.03 | 0.00 0.17", "Si3 | 0.70 -2.10 -2.10 | -0.02 0.00 0.00 | 0.00 0.02", "Si4 | 2.10 -0.70 2.10 | 0.00 0.02 0.00 | 0.00 0.02", "Si5 | 2.10 2.11 -0.71 | 0.00 0.00 0.02 | 0.00 0.02", "Si6 | -2.11 -2.10 0.71 | 0.00 0.00 -0.02 | 0.00 0.02", "Si7 | -2.10 0.71 -2.10 | 0.00 -0.02 0.00 | 0.00 0.02", "Si8 | -0.71 2.11 2.10 | 0.02 0.00 0.00 | 0.00 0.02"]}, "curves_in_HSE06": {"columns": "x | Q in u½Å | the cell's energy in eV above its own minimum, of H_i(+1) | of H_i(0). Brackets mark a point that the curve leaves out, as one charge's electrons are changing their state there or before it, and a dash one that wasn't obtained.", "points": ["-6.99 | -3.83 | 2.628 | –", "-5.27 | -2.89 | 1.420 | –", "-3.55 | -1.94 | 0.616 | (0.849)", "-1.76 | -0.97 | 0.146 | (0.314)", "0.00 | 0.00 | 0.000 | 0.042", "0.25 | 0.14 | 0.003 | 0.024", "0.50 | 0.27 | 0.011 | 0.010", "0.75 | 0.41 | 0.025 | 0.003", "1.00 | 0.55 | 0.045 | 0.000", "2.82 | 1.55 | 0.345 | 0.138", "4.81 | 2.63 | 0.969 | 0.594", "6.88 | 3.77 | 1.930 | 1.392", "9.10 | 4.99 | 3.288 | 2.591"]}, "host_crystal": {"primitive_cell_Å": ["0.0000 2.7221 -2.7221", "-2.7221 -2.7221 0.0000", "0.0000 2.7221 2.7221"], "supercell_matrix": [[-3, -6, -3], [-3, 0, 3], [-3, 0, -3]], "nearest_image_Å": 16.3, "means_over_directions_in_HSE06": {"optical_permittivity": 11.22, "static_permittivity": 11.2}, "masses_of_one_band_and_valley_in_HSE06": {"electron": {"density_of_states": 0.32, "harmonic_mean": 0.26}, "hole": {"density_of_states": 0.57, "harmonic_mean": 0.22}}}, "notes_on_the_results": {"notes_with_values_in_HSE06_unless_they_name_another_method": ["H_i(0) is never the lowest charge (a negative U), by at least 0.15 eV: +1 and -1 are equal at 0.80 eV from the valence band's edge."]}, "run_times": ["HSE06 relaxation and search for lower electronic states in our DFT code, 3 runs (217 atoms): 37 to 52 s each on one H200.", "HSE06 in our DFT code: both charges' relaxations, the points of both curves, and the searches for lower electronic states (217 atoms): 443 s on one H200.", "HSE06 relaxation of the perfect supercell, and band edges in the primitive cell, in our DFT code (216 atoms): 28 s on one H200.", "HSE06 electron–phonon couplings with the band edges in our DFT code (217 atoms): 508 s on one H200.", "DD-r²SCAN in our DFT code: both charges' relaxations, the points of both curves, and the searches for lower electronic states (217 atoms): 660 s on one H200.", "DD-r²SCAN relaxation of the perfect supercell, and band edges in the primitive cell, in our DFT code (216 atoms): 21 s on one H200.", "HISS in our DFT code: both charges' relaxations, the points of both curves, and the searches for lower electronic states (217 atoms): 537 s on one H200.", "HISS relaxation of the perfect supercell, and band edges in the primitive cell, in our DFT code (216 atoms): 29 s on one H200.", "r²SCAN in our DFT code: both charges' relaxations, the points of both curves, and the searches for lower electronic states (217 atoms): 2,015 s on 32 vCPUs (AMD EPYC).", "r²SCAN relaxation of the perfect supercell, and band edges in the primitive cell, in our DFT code (216 atoms): 48 s on 32 vCPUs (AMD EPYC)."]}